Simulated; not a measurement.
{"formula": "La4CO2S", "space_group": "P2/m", "property": "Bader charges", "method": {"name": "r²SCAN, with Bader's analysis of the density", "program": "our DFT code", "known_error": "In our tests on over 100 crystals, our DFT code's and VASP's mean charges of an element differed by 0.01 e in the median, and by about 0.3 e at most, in perchlorates, where our DFT code's match a calculation with all the electrons."}, "notes": ["Sites are numbered by element in the order of the structure's list, and are given only where an element's atoms differ by 0.05 e or more.", "A Bader charge is not an oxidation state: in a salt it's usually smaller, and in an alloy it also counts how the atoms share the space.", "Our own script averages the atoms' charges, and gives any maximum of the density on a bond between two like atoms of a non-metal or metalloid to those atoms.", "Electrons between the atoms, as in an electride, count as an atom's unless the density has a maximum there."], "structure": {"cell": {"a": 6.55, "b": 3.85, "c": 6.775, "beta": 109.66}, "sites": [["La", "2m", 0.2666, 0, 0.7747], ["La", "2n", 0.2591, 0.5, 0.238], ["C", "1a", 0, 0, 0], ["O", "1e", 0.5, 0.5, 0], ["O", "1g", 0.5, 0, 0.5], ["S", "1f", 0, 0.5, 0.5]], "relaxed_in": "r²SCAN", "starting_structure": "a calculated one from the Alexandria database"}, "values": {"mean_charges_e": {"La": 1.62, "C": -2.05, "O": -1.47, "S": -1.49}, "charges_of_unlike_sites_e": {"La1": 1.58, "La2": 1.66}, "mean_basin_volumes_Å3": {"La": 21.4, "C": 20.5, "O": 15.1, "S": 24.9}}, "ground_state": {"method": "r²SCAN", "program": "our DFT code", "energy_above_hull_meV_per_atom": 91, "magnetic_order": "none"}, "run_times": {"this_property": ["Our DFT code, r²SCAN single point with Bader charges (8 atoms, 560 k-points): 17 s on 16 vCPUs (Intel Xeon)."]}}